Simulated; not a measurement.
{"formula": "C4H16Mn2N2O14P2", "space_group": "P2_1/c", "property": "effective masses", "method": {"name": "r²SCAN+U+rVV10 without spin–orbit coupling or phonons, as the bare bands' conductivity masses, averaged over each edge's carriers at 300 K", "program": "The DFT code and BoltzTraP2 26.3.1"}, "notes": ["A carrier's mass is the harmonic mean over directions.", "The distance to the next band is the least at one k-point, among the states within 0.1 eV of the edge.", "The moments are held in their order, which a real crystal may have lost at 300 K. Another order, even of nearly the same energy, can halve or double a heavy mass.", "Values are capped at 50 mₑ. A heavier mass is only rough, and the interpolation's noise can make it far too light.", "These masses can depend strongly on the U, and with the same U two codes differed by a quarter in one of our tests. Real carriers in such a crystal may hop as small polarons, which are left out.", "The remaining notes are on the crystal's structure and ground state.", "In our tests on oxides of divalent Mn or Ni, the gap in r²SCAN with a U was mostly too narrow, by up to 1.8 eV.", "r²SCAN+U+rVV10 can choose the wrong magnetic order, or give one to a crystal that really has none."], "caution": "Some of these results are doubtful; see the notes after them.", "structure": {"cell": {"a": 5.314, "b": 8.83, "c": 15.43, "beta": 102.1}, "sites": [["N", "4e", 0.0532, 0.073, 0.1166], ["H", "4e", -0.0007, 0.1839, 0.1022], ["H", "4e", 0.0898, 0.516, 0.3585], ["H", "4e", 0.1638, 0.6217, 0.5573], ["H", "4e", 0.208, 0.079, 0.1705], ["H", "4e", 0.281, 0.0525, 0.0221], ["H", "4e", 0.3392, 0.656, 0.8777], ["H", "4e", 0.4307, 0.1816, 0.4493], ["H", "4e", 0.3661, 0.7325, 0.7922], ["Mn", "4e", 0.2987, 0.5027, 0.1823], ["C", "4e", 0.0948, 0.5566, 0.9865], ["C", "4e", 0.1151, 0.5043, 0.5386], ["P", "4e", 0.1893, 0.2345, 0.3212], ["O", "4e", 0.0398, 0.608, 0.9087], ["O", "4e", 0.098, 0.7032, 0.2068], ["O", "4e", 0.2549, 0.1019, 0.8009], ["O", "4e", 0.2899, 0.5894, 0.0439], ["O", "4e", 0.254, 0.2191, 0.4272], ["O", "4e", 0.3502, 0.1199, 0.2827], ["O", "4e", 0.4712, 0.6965, 0.8484]], "relaxed_in": "r²SCAN+U+rVV10 (U = 1.7 eV on Mn)", "starting_structure": "a measured one from the Crystallography Open Database"}, "values": {"electron_mass_mₑ": 10, "electron_masses_by_direction_mₑ": {"along a": 4.1, "along b": 24, "normal to the ab plane": "over 50"}, "electron_density_of_states_mass_mₑ": 8.8, "effective_density_of_conduction_states_at_300_K_per_cm3": 6.5e+20, "distance_to_the_next_conduction_band_of_its_spin_eV": 0.0, "hole_mass_mₑ": "over 50", "hole_masses_by_direction_mₑ": {"along c": "over 50", "along b": "over 50", "normal to the bc plane": "over 50"}, "hole_density_of_states_mass_mₑ": 24, "effective_density_of_valence_states_at_300_K_per_cm3": 2.9e+21, "distance_to_the_next_valence_band_of_its_spin_eV": 0.0}, "ground_state": {"method": "r²SCAN+U+rVV10", "program": "dft", "energy_above_hull_meV_per_atom": 56, "magnetic_order": "antiferromagnetic"}, "notes_on_the_results": {"notes": ["Electrons: 4.07 mₑ along a, 24.3 along b and 250 normal to the ab plane, with a harmonic mean of 10.3. Their density-of-states mass, with all bands and valleys, is 8.79 mₑ. At the edge's own wavevector, the next band of its spin lies 0.01 eV higher. Among the states within 0.1 eV of the edge, that vertical distance falls to zero.", "Holes: 190 mₑ along c, 510 along b and 3900 normal to the bc plane, with a harmonic mean of 410. Their density-of-states mass, with all bands and valleys, is 23.7 mₑ. At the edge's own wavevector, the next band of its spin lies 0.01 eV lower. Among the states within 0.1 eV of the edge, that vertical distance falls to zero.", "The magnetic cell is twice as large as the crystal's primitive cell. That folds the bands, so the next band can be the same one, brought from another wavevector."], "on_the_method": {"known_error": "We have no test on magnets or on bands as narrow as its electrons' and holes', whose masses depend strongly on the functional and the U, and whose real carriers often hop as small polarons."}}, "run_times": {"this_property": ["r²SCAN+U+rVV10 single point with band energies, 7 runs (160 atoms, 36 k-points, spin-polarised): from 2.0 min (bands at 15 k-points) to 11 min (bands at 160 k-points) on 16 vCPUs (AMD EPYC), summing to 50 min.", "BoltzTraP2, band interpolation and Boltzmann transport (160 atoms, 24 bands, 117 irreducible k-points): 6 s on 4 vCPUs (Intel Xeon).", "Together these used 13 vCPU-hours."]}}